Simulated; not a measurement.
{"material": "amorphous Hf₀.₉Ti₀.₁O₂ on 4H-SiC", "family": "amorphous insulators on GaN and silicon carbide", "design": {"channel": "4H-SiC", "host": "Hf", "guest": "Ti", "share": 0.1, "nitrogen": 0}, "what": "one periodic stack of amorphous Hf₀.₉Ti₀.₁O₂ and 4H-SiC(0001), with two interfaces", "formula": "Hf28Ti3C120H24O74Si120", "method": "Quenched from the melt with the learned potential PET-MAD, and partly relaxed in r²SCAN with the channel's inner planes held. The barriers use this stack's line-up, HSE06 edges for the channel, and dielectric-dependent PBE0 edges for the vibrating glass. The channel is two mirrored halves, whose backs are capped with hydrogen and face each other across a gap.", "check_against_measurements": {"summary": "Barriers for holes were compared with 18 photoemission values from three groups, mostly of simple oxides on GaN. A change of insulator within one group's values was 0.63 eV off, against 1.03 eV for predicting no change, but among the metal oxides alone it was hardly better than predicting no change. Barriers for electrons failed the same check (1.6 eV off, no better than no change), and oxynitrides, the interface's own dipole and the other properties are unchecked.", "properties": {"barrier for holes": {"bar": "missed, with an error in a change of 0.63 eV, where 0.5 was allowed and predicting no change gives 1.03", "least_change_taken_as_resolved": "0.65 eV"}}, "failed": {"barrier for electrons": "an error in a change of 1.63 eV, against a bar of 0.50 and 1.60 for predicting no change"}}, "known_limit": "Against 12 measured cases on GaN and SiC, ten of this method's conduction edges were within about 0.8 eV, as often high as low. MgO's was about 3 eV too low, and that of an oxide of Al and Ti 1.5 eV too high. So a change in the barrier for electrons between insulators was no better than predicting none.", "caveats": ["By our own rule, a cell is partly crystallised if its cations' strongest Bragg peak is over half a perfect crystal's. Glassy ones have 0.15 to 0.4 of it, and some lie between.", "The hybrid's gaps of these glasses can miss those of real films by about 2 eV either way. Silica's is 9.9 eV against a measured 8.9 (Afanas'ev and Stesmans, 2000), and MgO's barriers on GaN are 2.3 eV for holes and 0.1 for electrons, against a measured 1.2 and 2.8 (Supardan and colleagues, 2019)."], "against_photoemission": "This very pair wasn't compared. In the check's HfO₂ on 4H-SiC, the insulator's conduction edge over the channel's valence edge is 0.23 eV above one group's measured value, and the barrier for holes is 0.57 eV above one group's measured value. This design may miss by another amount.", "quench_ps": 13.8, "partly_crystallised": false, "strongest_bragg_peak_of_the_cations": 0.253, "barriers_ev": {"electrons": 1.17, "holes": 1.516}, "r2scan_gap_at_one_k_point_ev": 2.177, "largest_force_left_ev_angstrom": 0.12, "structure_from_learned_potential": {"lattice_angstrom": [[9.228, 5.328, 0.0], [-9.228, 5.328, 0.0], [0.0, 0.0, 43.54]], "sites_fractional": [["Si", 0.0006, 0.5032, 0.6294], ["Si", 0.1655, 0.8384, 0.6297], ["Si", 0.0006, 0.0039, 0.6294], ["Si", 0.1629, 0.3327, 0.6295], ["Si", 0.3319, 0.6669, 0.6299], ["Si", 0.3346, 0.171, 0.63], ["Si", 0.4991, 0.505, 0.6302], ["Si", 0.6657, 0.8392, 0.629], ["Si", 0.4971, 0.0046, 0.6293], ["Si", 0.6646, 0.3394, 0.6281], ["Si", 0.8333, 0.6705, 0.6296], ["Si", 0.831, 0.1739, 0.6286], ["C", 0.1669, 0.6702, 0.616], ["C", 0.3319, 0.0033, 0.615], ["C", 0.1665, 0.169, 0.6155], ["C", 0.3305, 0.5003, 0.6153], ["C", 0.4973, 0.8357, 0.6155], ["C", 0.4984, 0.3385, 0.615], ["C", 0.6667, 0.6714, 0.6155], ["C", 0.8336, 0.0056, 0.6157], ["C", 0.6638, 0.1704, 0.6144], ["C", 0.835, 0.5046, 0.615], ["C", 0.9987, 0.837, 0.6148], ["C", 0.9993, 0.3367, 0.6147], ["Si", 0.1667, 0.6672, 0.5719], ["Si", 0.3331, 0.0006, 0.5717], ["Si", 0.1668, 0.167, 0.5718], ["Si", 0.3327, 0.4998, 0.5718], ["Si", 0.4991, 0.8334, 0.5717], ["Si", 0.4994, 0.3342, 0.5717], ["Si", 0.6667, 0.6674, 0.5718], ["Si", 0.8335, 0.0008, 0.5717], ["Si", 0.666, 0.1671, 0.5713], ["Si", 0.8339, 0.501, 0.5716], ["Si", 0.9997, 0.834, 0.5716], ["Si", 0.9999, 0.334, 0.5714], ["C", 0.1667, 0.5, 0.5572], ["C", 0.3333, 0.8333, 0.5572], ["C", 0.1667, 1.0, 0.5572], ["C", 0.3333, 0.3333, 0.5572], ["C", 0.5, 0.6667, 0.5572], ["C", 0.5, 0.1667, 0.5572], ["C", 0.6667, 0.5, 0.5572], ["C", 0.8333, 0.8333, 0.5572], ["C", 0.6667, 1.0, 0.5572], ["C", 0.8333, 0.3333, 0.5572], ["C", 0.0, 0.6667, 0.5572], ["C", 0.0, 0.1667, 0.5572], ["Si", 0.1667, 0.5, 0.5137], ["Si", 0.3333, 0.8333, 0.5137], ["Si", 0.1667, 1.0, 0.5137], ["Si", 0.3333, 0.3333, 0.5137], ["Si", 0.5, 0.6667, 0.5137], ["Si", 0.5, 0.1667, 0.5137], ["Si", 0.6667, 0.5, 0.5137], ["Si", 0.8333, 0.8333, 0.5137], ["Si", 0.6667, 1.0, 0.5137], ["Si", 0.8333, 0.3333, 0.5137], ["Si", 0.0, 0.6667, 0.5137], ["Si", 0.0, 0.1667, 0.5137], ["C", 0.1667, 0.6667, 0.4993], ["C", 0.3333, 0.0, 0.4993], ["C", 0.1667, 0.1667, 0.4993], ["C", 0.3333, 0.5, 0.4993], ["C", 0.5, 0.8333, 0.4993], ["C", 0.5, 0.3333, 0.4993], ["C", 0.6667, 0.6667, 0.4993], ["C", 0.8333, 0.0, 0.4993], ["C", 0.6667, 0.1667, 0.4993], ["C", 0.8333, 0.5, 0.4993], ["C", 0.0, 0.8333, 0.4993], ["C", 0.0, 0.3333, 0.4993], ["Si", 0.1667, 0.6667, 0.4559], ["Si", 0.3333, 0.0, 0.4559], ["Si", 0.1667, 0.1667, 0.4559], ["Si", 0.3333, 0.5, 0.4559], ["Si", 0.5, 0.8333, 0.4559], ["Si", 0.5, 0.3333, 0.4559], ["Si", 0.6667, 0.6667, 0.4559], ["Si", 0.8333, 0.0, 0.4559], ["Si", 0.6667, 0.1667, 0.4559], ["Si", 0.8333, 0.5, 0.4559], ["Si", 0.0, 0.8333, 0.4559], ["Si", 0.0, 0.3333, 0.4559], ["C", 1.0, 0.5, 0.4416], ["C", 0.1667, 0.8333, 0.4416], ["C", 0.0, 0.0, 0.4416], ["C", 0.1667, 0.3333, 0.4416], ["C", 0.3333, 0.6667, 0.4416], ["C", 0.3333, 0.1667, 0.4416], ["C", 0.5, 0.5, 0.4416], ["C", 0.6667, 0.8333, 0.4416], ["C", 0.5, 1.0, 0.4416], ["C", 0.6667, 0.3333, 0.4416], ["C", 0.8333, 0.6667, 0.4416], ["C", 0.8333, 0.1667, 0.4416], ["Si", 1.0, 0.5, 0.3981], ["Si", 0.1667, 0.8333, 0.3981], ["Si", 0.0, 0.0, 0.3981], ["Si", 0.1667, 0.3333, 0.3981], ["Si", 0.3333, 0.6667, 0.3981], ["Si", 0.3333, 0.1667, 0.3981], ["Si", 0.5, 0.5, 0.3981], ["Si", 0.6667, 0.8333, 0.3981], ["Si", 0.5, 1.0, 0.3981], ["Si", 0.6667, 0.3333, 0.3981], ["Si", 0.8333, 0.6667, 0.3981], ["Si", 0.8333, 0.1667, 0.3981], ["C", 0.1667, 0.6667, 0.3836], ["C", 0.3333, 0.0, 0.3836], ["C", 0.1667, 0.1667, 0.3836], ["C", 0.3333, 0.5, 0.3836], ["C", 0.5, 0.8333, 0.3836], ["C", 0.5, 0.3333, 0.3836], ["C", 0.6667, 0.6667, 0.3836], ["C", 0.8333, 0.0, 0.3836], ["C", 0.6667, 0.1667, 0.3836], ["C", 0.8333, 0.5, 0.3836], ["C", 0.0, 0.8333, 0.3836], ["C", 0.0, 0.3333, 0.3836], ["H", 0.1667, 0.6667, 0.359], ["H", 0.3333, 0.0, 0.359], ["H", 0.1667, 0.1667, 0.359], ["H", 0.3333, 0.5, 0.359], ["H", 0.5, 0.8333, 0.359], ["H", 0.5, 0.3333, 0.359], ["H", 0.6667, 0.6667, 0.359], ["H", 0.8333, 0.0, 0.359], ["H", 0.6667, 0.1667, 0.359], ["H", 0.8333, 0.5, 0.359], ["H", 0.0, 0.8333, 0.359], ["H", 0.0, 0.3333, 0.359], ["Si", 0.9976, 0.5019, 0.9988], ["Si", 0.1701, 0.8306, 0.9979], ["Si", 0.0031, 0.0005, 0.9989], ["Si", 0.1695, 0.33, 1.0], ["Si", 0.3286, 0.6629, 0.0005], ["Si", 0.3376, 0.1664, 0.0003], ["Si", 0.5021, 0.5028, 0.0005], ["Si", 0.6664, 0.8307, 0.0025], ["Si", 0.5039, 0.9996, 0.0011], ["Si", 0.6639, 0.3291, 0.0004], ["Si", 0.8304, 0.6621, 0.9997], ["Si", 0.8336, 0.1663, 0.0007], ["C", 0.1642, 0.6645, 0.0146], ["C", 0.335, 0.9985, 0.0139], ["C", 0.1692, 0.1649, 0.0145], ["C", 0.3336, 0.4984, 0.0146], ["C", 0.4981, 0.8303, 0.0146], ["C", 0.5007, 0.3346, 0.0143], ["C", 0.6679, 0.6656, 0.0154], ["C", 0.8353, 0.9994, 0.0145], ["C", 0.6676, 0.1664, 0.0155], ["C", 0.8308, 0.4969, 0.0143], ["C", 0.0005, 0.8309, 0.0124], ["C", 0.0026, 0.335, 0.0128], ["Si", 0.1659, 0.6663, 0.0577], ["Si", 0.3332, 0.9994, 0.0576], ["Si", 0.1671, 0.1663, 0.0578], ["Si", 0.3332, 0.4995, 0.0579], ["Si", 0.4993, 0.8327, 0.0581], ["Si", 0.5, 0.3336, 0.0579], ["Si", 0.6671, 0.6663, 0.0584], ["Si", 0.8341, 0.0001, 0.0579], ["Si", 0.6668, 0.1668, 0.0583], ["Si", 0.8331, 0.4996, 0.0577], ["Si", 0.0002, 0.8329, 0.0569], ["Si", 0.0008, 0.3342, 0.0572], ["C", 0.1667, 0.5, 0.0722], ["C", 0.3333, 0.8333, 0.0722], ["C", 0.1667, 1.0, 0.0722], ["C", 0.3333, 0.3333, 0.0722], ["C", 0.5, 0.6667, 0.0722], ["C", 0.5, 0.1667, 0.0722], ["C", 0.6667, 0.5, 0.0722], ["C", 0.8333, 0.8333, 0.0722], ["C", 0.6667, 1.0, 0.0722], ["C", 0.8333, 0.3333, 0.0722], ["C", 0.0, 0.6667, 0.0722], ["C", 0.0, 0.1667, 0.0722], ["Si", 0.1667, 0.5, 0.1157], ["Si", 0.3333, 0.8333, 0.1157], ["Si", 0.1667, 1.0, 0.1157], ["Si", 0.3333, 0.3333, 0.1157], ["Si", 0.5, 0.6667, 0.1157], ["Si", 0.5, 0.1667, 0.1157], ["Si", 0.6667, 0.5, 0.1157], ["Si", 0.8333, 0.8333, 0.1157], ["Si", 0.6667, 1.0, 0.1157], ["Si", 0.8333, 0.3333, 0.1157], ["Si", 0.0, 0.6667, 0.1157], ["Si", 0.0, 0.1667, 0.1157], ["C", 0.1667, 0.6667, 0.1301], ["C", 0.3333, 0.0, 0.1301], ["C", 0.1667, 0.1667, 0.1301], ["C", 0.3333, 0.5, 0.1301], ["C", 0.5, 0.8333, 0.1301], ["C", 0.5, 0.3333, 0.1301], ["C", 0.6667, 0.6667, 0.1301], ["C", 0.8333, 0.0, 0.1301], ["C", 0.6667, 0.1667, 0.1301], ["C", 0.8333, 0.5, 0.1301], ["C", 0.0, 0.8333, 0.1301], ["C", 0.0, 0.3333, 0.1301], ["Si", 0.1667, 0.6667, 0.1735], ["Si", 0.3333, 0.0, 0.1735], ["Si", 0.1667, 0.1667, 0.1735], ["Si", 0.3333, 0.5, 0.1735], ["Si", 0.5, 0.8333, 0.1735], ["Si", 0.5, 0.3333, 0.1735], ["Si", 0.6667, 0.6667, 0.1735], ["Si", 0.8333, 0.0, 0.1735], ["Si", 0.6667, 0.1667, 0.1735], ["Si", 0.8333, 0.5, 0.1735], ["Si", 0.0, 0.8333, 0.1735], ["Si", 0.0, 0.3333, 0.1735], ["C", 1.0, 0.5, 0.1878], ["C", 0.1667, 0.8333, 0.1878], ["C", 0.0, 0.0, 0.1878], ["C", 0.1667, 0.3333, 0.1878], ["C", 0.3333, 0.6667, 0.1878], ["C", 0.3333, 0.1667, 0.1878], ["C", 0.5, 0.5, 0.1878], ["C", 0.6667, 0.8333, 0.1878], ["C", 0.5, 1.0, 0.1878], ["C", 0.6667, 0.3333, 0.1878], ["C", 0.8333, 0.6667, 0.1878], ["C", 0.8333, 0.1667, 0.1878], ["Si", 1.0, 0.5, 0.2313], ["Si", 0.1667, 0.8333, 0.2313], ["Si", 0.0, 0.0, 0.2313], ["Si", 0.1667, 0.3333, 0.2313], ["Si", 0.3333, 0.6667, 0.2313], ["Si", 0.3333, 0.1667, 0.2313], ["Si", 0.5, 0.5, 0.2313], ["Si", 0.6667, 0.8333, 0.2313], ["Si", 0.5, 1.0, 0.2313], ["Si", 0.6667, 0.3333, 0.2313], ["Si", 0.8333, 0.6667, 0.2313], ["Si", 0.8333, 0.1667, 0.2313], ["C", 0.1667, 0.6667, 0.2458], ["C", 0.3333, 0.0, 0.2458], ["C", 0.1667, 0.1667, 0.2458], ["C", 0.3333, 0.5, 0.2458], ["C", 0.5, 0.8333, 0.2458], ["C", 0.5, 0.3333, 0.2458], ["C", 0.6667, 0.6667, 0.2458], ["C", 0.8333, 0.0, 0.2458], ["C", 0.6667, 0.1667, 0.2458], ["C", 0.8333, 0.5, 0.2458], ["C", 0.0, 0.8333, 0.2458], ["C", 0.0, 0.3333, 0.2458], ["H", 0.1667, 0.6667, 0.2704], ["H", 0.3333, 0.0, 0.2704], ["H", 0.1667, 0.1667, 0.2704], ["H", 0.3333, 0.5, 0.2704], ["H", 0.5, 0.8333, 0.2704], ["H", 0.5, 0.3333, 0.2704], ["H", 0.6667, 0.6667, 0.2704], ["H", 0.8333, 0.0, 0.2704], ["H", 0.6667, 0.1667, 0.2704], ["H", 0.8333, 0.5, 0.2704], ["H", 0.0, 0.8333, 0.2704], ["H", 0.0, 0.3333, 0.2704], ["Hf", 0.7814, 0.956, 0.7565], ["O", 0.8423, 0.677, 0.6675], ["O", 0.8011, 0.8935, 0.7993], ["O", 0.343, 0.1755, 0.6671], ["O", 0.2654, 0.8121, 0.8917], ["Hf", 0.2257, 0.9037, 0.7575], ["O", 0.5477, 0.8133, 0.7813], ["O", 0.1831, 0.8214, 0.961], ["O", 0.5185, 0.6463, 0.9104], ["Hf", 0.9957, 0.8238, 0.6941], ["O", 0.7833, 0.8589, 0.9149], ["O", 0.0706, 0.0548, 0.8935], ["O", 0.9015, 0.9092, 0.7241], ["O", 0.6725, 0.2621, 0.907], ["Hf", 0.9876, 0.298, 0.7604], ["O", 0.0066, 0.7373, 0.908], ["O", 0.3494, 0.6116, 0.7247], ["O", 0.0047, 0.4472, 0.7261], ["O", 0.0643, 0.326, 0.8592], ["O", 0.4455, 0.304, 0.7359], ["O", 0.7755, 0.6076, 0.7772], ["O", 0.173, 0.3286, 0.7253], ["O", 0.6691, 0.3537, 0.6653], ["Hf", 0.8122, 0.3836, 0.6971], ["O", 0.2499, 0.5828, 0.9056], ["O", 0.8236, 0.1592, 0.9637], ["O", 0.9516, 0.462, 0.9033], ["O", 0.004, 0.4943, 0.6681], ["Ti", 0.7232, 0.2681, 0.8029], ["Hf", 0.8589, 0.9677, 0.8731], ["Hf", 0.3568, 0.6348, 0.7707], ["Hf", 0.3335, 0.5038, 0.9349], ["O", 0.5245, 0.0076, 0.9635], ["Hf", 0.6172, 0.93, 0.8214], ["O", 0.3919, 0.551, 0.8561], ["Hf", 0.133, 0.6734, 0.9259], ["O", 0.5086, 0.5246, 0.9625], ["O", 0.8571, 0.1227, 0.9034], ["Hf", 0.948, 0.5955, 0.7607], ["O", 0.4644, 0.3406, 0.8571], ["Hf", 0.7976, 0.458, 0.9296], ["O", 0.5016, 0.0136, 0.6672], ["Hf", 0.8688, 0.7623, 0.8125], ["O", 0.2829, 0.333, 0.906], ["O", 0.6233, 0.6215, 0.728], ["Hf", 0.4142, 0.177, 0.8223], ["O", 0.3298, 0.651, 0.6681], ["Hf", 0.4943, 0.1199, 0.9295], ["O", 0.3889, 0.9725, 0.729], ["Hf", 0.2544, 0.3428, 0.8577], ["Hf", 0.1457, 0.9122, 0.8799], ["O", 0.3046, 0.0691, 0.9101], ["O", 0.5597, 0.0906, 0.817], ["O", 0.9658, 0.8746, 0.8513], ["O", 0.2273, 0.7174, 0.7701], ["Hf", 0.2673, 0.2728, 0.7692], ["Hf", 0.665, 0.037, 0.6948], ["O", 0.653, 0.3172, 0.9624], ["Hf", 0.874, 0.2855, 0.8742], ["O", 0.1557, 0.8427, 0.6669], ["O", 0.0385, 0.7845, 0.7879], ["Hf", 0.1817, 0.146, 0.9324], ["Hf", 0.713, 0.9976, 0.9349], ["O", 0.8685, 0.1366, 0.7225], ["O", 0.0045, 0.0045, 0.6679], ["O", 0.9823, 0.515, 0.9612], ["O", 0.4475, 0.4869, 0.775], ["O", 0.3506, 0.1682, 0.9623], ["O", 0.6907, 0.5473, 0.9077], ["O", 0.8235, 0.1837, 0.6664], ["O", 0.7965, 0.0827, 0.8466], ["O", 0.7845, 0.1314, 0.7796], ["O", 0.6504, 0.8055, 0.8597], ["O", 0.1906, 0.048, 0.7204], ["O", 0.147, 0.3239, 0.6677], ["O", 0.0201, 0.0184, 0.9617], ["O", 0.7852, 0.3392, 0.8404], ["O", 0.1829, 0.4229, 0.7806], ["Ti", 0.6009, 0.4835, 0.755], ["O", 0.5031, 0.526, 0.6673], ["Hf", 0.1727, 0.4861, 0.6963], ["O", 0.7802, 0.4915, 0.7288], ["O", 0.8044, 0.6409, 0.9617], ["Hf", 0.5836, 0.5543, 0.8674], ["O", 0.5417, 0.9568, 0.908], ["O", 0.6467, 0.1988, 0.7142], ["O", 0.188, 0.3245, 0.9619], ["Hf", 0.421, 0.7571, 0.881], ["Hf", 0.4216, 0.1468, 0.7064], ["O", 0.301, 0.0949, 0.7809], ["O", 0.6195, 0.8772, 0.7239], ["O", 0.6584, 0.8518, 0.6671], ["Hf", 0.0521, 0.1228, 0.7091], ["O", 0.0407, 0.1326, 0.7629], ["O", 0.6643, 0.8237, 0.9646], ["O", 0.0627, 0.7486, 0.7279], ["O", 0.597, 0.326, 0.7914], ["O", 0.9069, 0.4128, 0.7829], ["Hf", 0.531, 0.6797, 0.6973], ["O", 0.2663, 0.261, 0.8162], ["Ti", 0.6846, 0.6855, 0.935], ["O", 0.2775, 0.011, 0.8454], ["O", 0.3104, 0.6459, 0.9632], ["O", 0.4233, 0.8164, 0.8391], ["O", 0.7299, 0.601, 0.8379]]}, "structure_after_r2scan": {"lattice_angstrom": [[9.228, 5.328, 0.0], [-9.228, 5.328, 0.0], [0.0, 0.0, 43.54]], "sites_fractional": [["Si", 0.0012, 0.5013, 0.6293], ["Si", 0.1664, 0.8367, 0.6296], ["Si", 0.0011, 0.002, 0.6292], ["Si", 0.1637, 0.3313, 0.6291], ["Si", 0.3321, 0.6652, 0.63], ["Si", 0.335, 0.1693, 0.63], ["Si", 0.4994, 0.5033, 0.63], ["Si", 0.6658, 0.8371, 0.6289], ["Si", 0.4979, 0.0033, 0.6294], ["Si", 0.665, 0.3375, 0.6282], ["Si", 0.8337, 0.6685, 0.6294], ["Si", 0.8317, 0.1721, 0.6285], ["C", 0.1672, 0.6688, 0.6159], ["C", 0.3327, 0.002, 0.6151], ["C", 0.167, 0.1675, 0.6154], ["C", 0.331, 0.4991, 0.6152], ["C", 0.4977, 0.8345, 0.6156], ["C", 0.4989, 0.337, 0.615], ["C", 0.6672, 0.67, 0.6155], ["C", 0.8339, 0.0039, 0.6157], ["C", 0.6645, 0.1691, 0.6144], ["C", 0.8351, 0.5027, 0.6151], ["C", 0.9992, 0.8353, 0.6147], ["C", 0.9998, 0.3351, 0.6146], ["Si", 0.1668, 0.6669, 0.572], ["Si", 0.3333, 0.0003, 0.5718], ["Si", 0.1669, 0.1667, 0.5718], ["Si", 0.3328, 0.4995, 0.5718], ["Si", 0.499, 0.8331, 0.5719], ["Si", 0.4994, 0.3339, 0.5717], ["Si", 0.6668, 0.6671, 0.5719], ["Si", 0.8335, 0.0005, 0.5718], ["Si", 0.666, 0.1669, 0.5714], ["Si", 0.834, 0.5006, 0.5716], ["Si", 0.9998, 0.8337, 0.5716], ["Si", 0.9999, 0.3337, 0.5714], ["C", 0.1667, 0.5, 0.5572], ["C", 0.3333, 0.8333, 0.5572], ["C", 0.1667, 1.0, 0.5572], ["C", 0.3333, 0.3333, 0.5572], ["C", 0.5, 0.6667, 0.5572], ["C", 0.5, 0.1667, 0.5572], ["C", 0.6667, 0.5, 0.5572], ["C", 0.8333, 0.8333, 0.5572], ["C", 0.6667, 1.0, 0.5572], ["C", 0.8333, 0.3333, 0.5572], ["C", 0.0, 0.6667, 0.5572], ["C", 0.0, 0.1667, 0.5572], ["Si", 0.1667, 0.5, 0.5137], ["Si", 0.3333, 0.8333, 0.5137], ["Si", 0.1667, 1.0, 0.5137], ["Si", 0.3333, 0.3333, 0.5137], ["Si", 0.5, 0.6667, 0.5137], ["Si", 0.5, 0.1667, 0.5137], ["Si", 0.6667, 0.5, 0.5137], ["Si", 0.8333, 0.8333, 0.5137], ["Si", 0.6667, 1.0, 0.5137], ["Si", 0.8333, 0.3333, 0.5137], ["Si", 0.0, 0.6667, 0.5137], ["Si", 0.0, 0.1667, 0.5137], ["C", 0.1667, 0.6667, 0.4993], ["C", 0.3333, 0.0, 0.4993], ["C", 0.1667, 0.1667, 0.4993], ["C", 0.3333, 0.5, 0.4993], ["C", 0.5, 0.8333, 0.4993], ["C", 0.5, 0.3333, 0.4993], ["C", 0.6667, 0.6667, 0.4993], ["C", 0.8333, 0.0, 0.4993], ["C", 0.6667, 0.1667, 0.4993], ["C", 0.8333, 0.5, 0.4993], ["C", 0.0, 0.8333, 0.4993], ["C", 0.0, 0.3333, 0.4993], ["Si", 0.1667, 0.6667, 0.4559], ["Si", 0.3333, 0.0, 0.4559], ["Si", 0.1667, 0.1667, 0.4559], ["Si", 0.3333, 0.5, 0.4559], ["Si", 0.5, 0.8333, 0.4559], ["Si", 0.5, 0.3333, 0.4559], ["Si", 0.6667, 0.6667, 0.4559], ["Si", 0.8333, 0.0, 0.4559], ["Si", 0.6667, 0.1667, 0.4559], ["Si", 0.8333, 0.5, 0.4559], ["Si", 0.0, 0.8333, 0.4559], ["Si", 0.0, 0.3333, 0.4559], ["C", 1.0, 0.5, 0.4416], ["C", 0.1667, 0.8333, 0.4416], ["C", 0.0, 0.0, 0.4416], ["C", 0.1667, 0.3333, 0.4416], ["C", 0.3333, 0.6667, 0.4416], ["C", 0.3333, 0.1667, 0.4416], ["C", 0.5, 0.5, 0.4416], ["C", 0.6667, 0.8333, 0.4416], ["C", 0.5, 1.0, 0.4416], ["C", 0.6667, 0.3333, 0.4416], ["C", 0.8333, 0.6667, 0.4416], ["C", 0.8333, 0.1667, 0.4416], ["Si", 1.0, 0.5, 0.3981], ["Si", 0.1667, 0.8333, 0.3981], ["Si", 0.0, 0.0, 0.3981], ["Si", 0.1667, 0.3333, 0.3981], ["Si", 0.3333, 0.6667, 0.3981], ["Si", 0.3333, 0.1667, 0.3981], ["Si", 0.5, 0.5, 0.3981], ["Si", 0.6667, 0.8333, 0.3981], ["Si", 0.5, 1.0, 0.3981], ["Si", 0.6667, 0.3333, 0.3981], ["Si", 0.8333, 0.6667, 0.3981], ["Si", 0.8333, 0.1667, 0.3981], ["C", 0.1667, 0.6667, 0.3836], ["C", 0.3333, 0.0, 0.3836], ["C", 0.1667, 0.1667, 0.3836], ["C", 0.3333, 0.5, 0.3836], ["C", 0.5, 0.8333, 0.3836], ["C", 0.5, 0.3333, 0.3836], ["C", 0.6667, 0.6667, 0.3836], ["C", 0.8333, 0.0, 0.3836], ["C", 0.6667, 0.1667, 0.3836], ["C", 0.8333, 0.5, 0.3836], ["C", 0.0, 0.8333, 0.3836], ["C", 0.0, 0.3333, 0.3836], ["H", 0.1667, 0.6667, 0.359], ["H", 0.3333, 0.0, 0.359], ["H", 0.1667, 0.1667, 0.359], ["H", 0.3333, 0.5, 0.359], ["H", 0.5, 0.8333, 0.359], ["H", 0.5, 0.3333, 0.359], ["H", 0.6667, 0.6667, 0.359], ["H", 0.8333, 0.0, 0.359], ["H", 0.6667, 0.1667, 0.359], ["H", 0.8333, 0.5, 0.359], ["H", 0.0, 0.8333, 0.359], ["H", 0.0, 0.3333, 0.359], ["Si", 0.997, 0.5003, 0.9989], ["Si", 0.1697, 0.8293, 0.9979], ["Si", 0.0025, 0.9992, 0.999], ["Si", 0.1689, 0.3285, 0.9999], ["Si", 0.3275, 0.661, 0.0003], ["Si", 0.3372, 0.1652, 0.0004], ["Si", 0.5018, 0.5016, 0.0007], ["Si", 0.6662, 0.8296, 0.0024], ["Si", 0.5037, 0.9984, 0.001], ["Si", 0.664, 0.3286, 0.0003], ["Si", 0.8305, 0.6612, 0.9997], ["Si", 0.833, 0.1649, 0.0004], ["C", 0.1639, 0.6634, 0.0145], ["C", 0.3349, 0.9974, 0.0138], ["C", 0.1688, 0.1637, 0.0145], ["C", 0.3331, 0.4973, 0.0145], ["C", 0.4975, 0.8288, 0.0144], ["C", 0.5006, 0.3337, 0.0143], ["C", 0.6678, 0.6648, 0.0154], ["C", 0.8348, 0.9984, 0.0145], ["C", 0.6674, 0.1656, 0.0154], ["C", 0.8307, 0.496, 0.0143], ["C", 0.0004, 0.83, 0.0124], ["C", 0.0021, 0.3336, 0.0127], ["Si", 0.1657, 0.6659, 0.0576], ["Si", 0.3332, 0.9992, 0.0575], ["Si", 0.1671, 0.1661, 0.0578], ["Si", 0.333, 0.4993, 0.0578], ["Si", 0.499, 0.8324, 0.0579], ["Si", 0.5, 0.3335, 0.0578], ["Si", 0.667, 0.6661, 0.0583], ["Si", 0.834, 0.9998, 0.0578], ["Si", 0.6668, 0.1667, 0.0581], ["Si", 0.8329, 0.4993, 0.0577], ["Si", 0.0001, 0.8325, 0.0569], ["Si", 0.0006, 0.3338, 0.0571], ["C", 0.1667, 0.5, 0.0722], ["C", 0.3333, 0.8333, 0.0722], ["C", 0.1667, 1.0, 0.0722], ["C", 0.3333, 0.3333, 0.0722], ["C", 0.5, 0.6667, 0.0722], ["C", 0.5, 0.1667, 0.0722], ["C", 0.6667, 0.5, 0.0722], ["C", 0.8333, 0.8333, 0.0722], ["C", 0.6667, 1.0, 0.0722], ["C", 0.8333, 0.3333, 0.0722], ["C", 0.0, 0.6667, 0.0722], ["C", 0.0, 0.1667, 0.0722], ["Si", 0.1667, 0.5, 0.1157], ["Si", 0.3333, 0.8333, 0.1157], ["Si", 0.1667, 1.0, 0.1157], ["Si", 0.3333, 0.3333, 0.1157], ["Si", 0.5, 0.6667, 0.1157], ["Si", 0.5, 0.1667, 0.1157], ["Si", 0.6667, 0.5, 0.1157], ["Si", 0.8333, 0.8333, 0.1157], ["Si", 0.6667, 1.0, 0.1157], ["Si", 0.8333, 0.3333, 0.1157], ["Si", 0.0, 0.6667, 0.1157], ["Si", 0.0, 0.1667, 0.1157], ["C", 0.1667, 0.6667, 0.1301], ["C", 0.3333, 0.0, 0.1301], ["C", 0.1667, 0.1667, 0.1301], ["C", 0.3333, 0.5, 0.1301], ["C", 0.5, 0.8333, 0.1301], ["C", 0.5, 0.3333, 0.1301], ["C", 0.6667, 0.6667, 0.1301], ["C", 0.8333, 0.0, 0.1301], ["C", 0.6667, 0.1667, 0.1301], ["C", 0.8333, 0.5, 0.1301], ["C", 0.0, 0.8333, 0.1301], ["C", 0.0, 0.3333, 0.1301], ["Si", 0.1667, 0.6667, 0.1735], ["Si", 0.3333, 0.0, 0.1735], ["Si", 0.1667, 0.1667, 0.1735], ["Si", 0.3333, 0.5, 0.1735], ["Si", 0.5, 0.8333, 0.1735], ["Si", 0.5, 0.3333, 0.1735], ["Si", 0.6667, 0.6667, 0.1735], ["Si", 0.8333, 0.0, 0.1735], ["Si", 0.6667, 0.1667, 0.1735], ["Si", 0.8333, 0.5, 0.1735], ["Si", 0.0, 0.8333, 0.1735], ["Si", 0.0, 0.3333, 0.1735], ["C", 1.0, 0.5, 0.1878], ["C", 0.1667, 0.8333, 0.1878], ["C", 0.0, 0.0, 0.1878], ["C", 0.1667, 0.3333, 0.1878], ["C", 0.3333, 0.6667, 0.1878], ["C", 0.3333, 0.1667, 0.1878], ["C", 0.5, 0.5, 0.1878], ["C", 0.6667, 0.8333, 0.1878], ["C", 0.5, 1.0, 0.1878], ["C", 0.6667, 0.3333, 0.1878], ["C", 0.8333, 0.6667, 0.1878], ["C", 0.8333, 0.1667, 0.1878], ["Si", 1.0, 0.5, 0.2313], ["Si", 0.1667, 0.8333, 0.2313], ["Si", 0.0, 0.0, 0.2313], ["Si", 0.1667, 0.3333, 0.2313], ["Si", 0.3333, 0.6667, 0.2313], ["Si", 0.3333, 0.1667, 0.2313], ["Si", 0.5, 0.5, 0.2313], ["Si", 0.6667, 0.8333, 0.2313], ["Si", 0.5, 1.0, 0.2313], ["Si", 0.6667, 0.3333, 0.2313], ["Si", 0.8333, 0.6667, 0.2313], ["Si", 0.8333, 0.1667, 0.2313], ["C", 0.1667, 0.6667, 0.2458], ["C", 0.3333, 0.0, 0.2458], ["C", 0.1667, 0.1667, 0.2458], ["C", 0.3333, 0.5, 0.2458], ["C", 0.5, 0.8333, 0.2458], ["C", 0.5, 0.3333, 0.2458], ["C", 0.6667, 0.6667, 0.2458], ["C", 0.8333, 0.0, 0.2458], ["C", 0.6667, 0.1667, 0.2458], ["C", 0.8333, 0.5, 0.2458], ["C", 0.0, 0.8333, 0.2458], ["C", 0.0, 0.3333, 0.2458], ["H", 0.1667, 0.6667, 0.2704], ["H", 0.3333, 0.0, 0.2704], ["H", 0.1667, 0.1667, 0.2704], ["H", 0.3333, 0.5, 0.2704], ["H", 0.5, 0.8333, 0.2704], ["H", 0.5, 0.3333, 0.2704], ["H", 0.6667, 0.6667, 0.2704], ["H", 0.8333, 0.0, 0.2704], ["H", 0.6667, 0.1667, 0.2704], ["H", 0.8333, 0.5, 0.2704], ["H", 0.0, 0.8333, 0.2704], ["H", 0.0, 0.3333, 0.2704], ["Hf", 0.786, 0.9481, 0.7563], ["O", 0.8429, 0.6734, 0.6673], ["O", 0.8038, 0.881, 0.7986], ["O", 0.3421, 0.1717, 0.6672], ["O", 0.2678, 0.8077, 0.8924], ["Hf", 0.2283, 0.8956, 0.7569], ["O", 0.5488, 0.8036, 0.7814], ["O", 0.1832, 0.82, 0.9611], ["O", 0.5175, 0.6414, 0.9101], ["Hf", 0.9975, 0.8184, 0.6938], ["O", 0.7828, 0.8526, 0.9149], ["O", 0.0707, 0.0464, 0.894], ["O", 0.906, 0.9044, 0.724], ["O", 0.6733, 0.2568, 0.9073], ["Hf", 0.9917, 0.2907, 0.7602], ["O", 0.0067, 0.7277, 0.9082], ["O", 0.3539, 0.6033, 0.7248], ["O", 0.0075, 0.4412, 0.7259], ["O", 0.0692, 0.3194, 0.8588], ["O", 0.4503, 0.2949, 0.7357], ["O", 0.7796, 0.5994, 0.7771], ["O", 0.1743, 0.3228, 0.7249], ["O", 0.6694, 0.3489, 0.6655], ["Hf", 0.8143, 0.3767, 0.6966], ["O", 0.2492, 0.5765, 0.9055], ["O", 0.8239, 0.1573, 0.9634], ["O", 0.9529, 0.4544, 0.903], ["O", 0.0052, 0.4914, 0.6678], ["Ti", 0.7266, 0.2592, 0.8026], ["Hf", 0.8613, 0.9586, 0.8732], ["Hf", 0.3583, 0.6247, 0.7708], ["Hf", 0.3335, 0.4985, 0.9348], ["O", 0.5247, 0.0055, 0.9633], ["Hf", 0.6201, 0.9207, 0.8213], ["O", 0.3943, 0.5444, 0.8557], ["Hf", 0.136, 0.6684, 0.9266], ["O", 0.5086, 0.5227, 0.9626], ["O", 0.8602, 0.1167, 0.903], ["Hf", 0.9525, 0.5876, 0.7604], ["O", 0.4683, 0.3363, 0.8569], ["Hf", 0.8007, 0.4554, 0.929], ["O", 0.5043, 0.0129, 0.6674], ["Hf", 0.8739, 0.7534, 0.8126], ["O", 0.2833, 0.3274, 0.9061], ["O", 0.6279, 0.6151, 0.7278], ["Hf", 0.4191, 0.1706, 0.8225], ["O", 0.3296, 0.648, 0.6681], ["Hf", 0.4952, 0.1204, 0.9303], ["O", 0.391, 0.964, 0.7284], ["Hf", 0.2603, 0.3371, 0.8576], ["Hf", 0.1484, 0.9067, 0.8805], ["O", 0.3049, 0.064, 0.9106], ["O", 0.5623, 0.0816, 0.8164], ["O", 0.9707, 0.8678, 0.8512], ["O", 0.2273, 0.7058, 0.7685], ["Hf", 0.2714, 0.2628, 0.7692], ["Hf", 0.6684, 0.0311, 0.6948], ["O", 0.6535, 0.3173, 0.9623], ["Hf", 0.8806, 0.2797, 0.8742], ["O", 0.1579, 0.8407, 0.6667], ["O", 0.0429, 0.7749, 0.788], ["Hf", 0.1812, 0.1415, 0.9326], ["Hf", 0.7154, 0.9947, 0.9348], ["O", 0.8728, 0.1303, 0.7221], ["O", 0.0051, 0.9999, 0.6676], ["O", 0.9822, 0.512, 0.9611], ["O", 0.4507, 0.4783, 0.7742], ["O", 0.3505, 0.1665, 0.9624], ["O", 0.691, 0.5437, 0.9077], ["O", 0.8241, 0.1808, 0.6663], ["O", 0.7995, 0.0722, 0.8464], ["O", 0.7891, 0.1224, 0.7793], ["O", 0.656, 0.7935, 0.8588], ["O", 0.1938, 0.0414, 0.7202], ["O", 0.1492, 0.3223, 0.6672], ["O", 0.0184, 0.0159, 0.9617], ["O", 0.7889, 0.3283, 0.84], ["O", 0.1862, 0.4148, 0.7804], ["Ti", 0.6056, 0.4754, 0.7548], ["O", 0.5031, 0.5223, 0.6671], ["Hf", 0.1758, 0.4824, 0.6962], ["O", 0.7827, 0.4833, 0.7287], ["O", 0.8042, 0.6386, 0.9618], ["Hf", 0.5894, 0.5523, 0.867], ["O", 0.5454, 0.9499, 0.9076], ["O", 0.65, 0.1923, 0.7143], ["O", 0.188, 0.3216, 0.9618], ["Hf", 0.422, 0.7523, 0.8817], ["Hf", 0.4249, 0.1385, 0.7056], ["O", 0.3051, 0.0857, 0.781], ["O", 0.6234, 0.8716, 0.724], ["O", 0.6589, 0.8482, 0.667], ["Hf", 0.0572, 0.1185, 0.7085], ["O", 0.0462, 0.1264, 0.7627], ["O", 0.6653, 0.8215, 0.9645], ["O", 0.0631, 0.7423, 0.7276], ["O", 0.6004, 0.3183, 0.7914], ["O", 0.9099, 0.4043, 0.7826], ["Hf", 0.5352, 0.6746, 0.6976], ["O", 0.2723, 0.2547, 0.8158], ["Ti", 0.6829, 0.6798, 0.9355], ["O", 0.2822, 0.0076, 0.8462], ["O", 0.3076, 0.6409, 0.9628], ["O", 0.4276, 0.8101, 0.8396], ["O", 0.7363, 0.5911, 0.8381]]}, "definitions": "The barrier for holes is the channel's valence edge less the insulator's, and that for electrons is the insulator's conduction edge less the channel's. By our own rule, the glass's valence edge passes over one filled level for every 20 anions, which in oxides usually puts it 0.2 to 0.7 eV under the highest, and with nitrogen can put it further. Its conduction edge passes over up to as many empty levels that are spread over fewer than ten atoms.", "run_times": ["r²SCAN and HSE06 on the channel's crystal (8 atoms): 8 s on 16 vCPUs (Intel Xeon).", "melt, quench and vibrations of the glass with PET-MAD, 6 runs (99 atoms): 1,401 to 1,451 s each on 4 vCPUs (AMD EPYC).", "r²SCAN relaxation of the glass in the DFT code, 6 runs (99 atoms): 182 to 562 s each on 16 vCPUs (AMD EPYC).", "levels of the glass in the DFT code, once with HSE06 and twice with dielectric-dependent PBE0, 6 runs (99 atoms): 435 to 839 s each on 16 vCPUs (AMD EPYC, Intel Xeon).", "melt and quench of the insulator on the channel with PET-MAD, 10 runs (273 atoms): 812 to 2,491 s each on 16 vCPUs (AMD EPYC, Intel Xeon).", "r²SCAN relaxation of the stack in the DFT code, 10 runs (369 atoms): 227 to 455 s each on 16 vCPUs (AMD EPYC, Intel Xeon)."]}